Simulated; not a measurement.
{"formula": "SmScO3", "space_group": "Pnma", "property": "relaxed structure and ground state", "method": {"name": "PBEsol", "program": "VASP 6.6.1", "in_general": "The crystal is relaxed with density functional theory in VASP, a plane-wave PAW code, using PBEsol, a GGA functional, with spin. DFT starts from a learned potential's guess (PET-MAD or PET-OMat) where that lies near the starting structure, and from the starting structure too where the guess goes far. A few collinear magnetic orders are tried wherever a moment survives, and the relaxation keeps the starting symmetry unless such an order lowers it. All this is at 0 K, for perfectly ordered crystals, without zero-point energy, spin–orbit coupling, a Hubbard U or long-range dispersion forces. VASP gives the energies, forces and stresses, and our own optimiser moves the atoms and the cell, with the stress corrected for the finite cutoff.", "caveats": ["Holding 4f in the core can leave false steps in formation energy against La and Lu, which keep it in the valence. We haven't measured them in PBEsol. A frozen 4f shell overstates the lanthanides' contraction. In our r²SCAN tests against measured cells, insulators' volumes were typically 2% too large with Pr or Nd and 1 to 2% too small with Dy to Tm, against 0.5% too large with Y, La or Lu.", "Our PAW files hold the 4f electrons of Sm in the core, as those of a trivalent ion, so its 4f moments and levels are left out unless a method treats that shell by name."]}, "notes": ["Sm is calculated as trivalent, with its 4f electrons held in the core, so their moment and levels are left out.", "Holding 4f in the core can leave false steps in formation energy against La and Lu, which keep it in the valence. We haven't measured them in PBEsol. A frozen 4f shell overstates the lanthanides' contraction. In our r²SCAN tests against measured cells, insulators' volumes were typically 2% too large with Pr or Nd and 1 to 2% too small with Dy to Tm, against 0.5% too large with Y, La or Lu."], "structure": {"cell": {"a": 5.744, "b": 7.923, "c": 5.484}, "sites": [["Sm", "4c", 0.0605, 0.25, 0.4819], ["Sc", "4a", 0, 0, 0], ["O", "4c", 0.4538, 0.25, 0.6175], ["O", "8d", 0.1976, 0.5619, 0.6958]], "relaxed_in": "PBEsol", "starting_structure": "a measured one from the Crystallography Open Database", "before_relaxation": {"space_group": "Pnma", "cell": {"a": 5.762, "b": 7.967, "c": 5.534}, "sites": [["Sm", "4c", 0.0569, 0.25, 0.4854], ["Sc", "4a", 0, 0, 0], ["O", "4c", 0.4512, 0.25, 0.6118], ["O", "8d", 0.1944, 0.5606, 0.6986]]}}, "values": {"volume_Å3_per_atom": 12.48, "density_g_per_cm3": 6.48, "formation_energy_eV_per_atom": -3.6, "band_gap_eV": 4.43, "least_direct_gap_eV": 4.43, "magnetic_order_without_4f_moments": "none"}, "measured": ["Measured at an unlisted temperature: a = 5.762 Å, b = 7.967 Å and c = 5.534 Å (Liferovich and Mitchell, Journal of Solid State Chemistry 177, 2188, 2004; COD 1532830). The relaxed volume is 1.8% smaller. In the measured cell, the relaxed fractional coordinates put every atom within 0.04 Å of its measured place."], "notes_on_the_results": {"notes": ["Relaxed SmScO₃: space group Pnma, 20 atoms in the primitive cell, 12.48 Å³ per atom, 6.48 g/cm³", "Neighbours: Sm has 8 O at 2.28 to 2.85 Å [1 more O at 3.34 Å]. Sc has 6 O (2 at 2.08 and 4 at 2.10 Å) [ScO₆ octahedron]. O1 has 2 Sc at 2.10 Å and 2 Sm at 2.28 and 2.38 Å. O2 has 2 Sc at 2.08 and 2.10 Å (144° apart) and 3 Sm (1 at 2.32, 1 at 2.57 and 1 at 2.85 Å). The shortest Sm–Sc distance is 3.21 Å, Sm–Sm 3.84 Å and Sc–Sc 3.96 Å.", "Formation energy: −3.600 eV per atom, from rhombohedral Sm (space group R-3m), hcp Sc (space group P6_3/mmc) and O₂ molecules.", "Magnetism: no moments survive from a start with parallel spins. Sm's 4f moment is left out, since its 4f electrons are held in the core.", "Band gap (PBEsol): 4.43 eV, direct, at Γ."]}, "run_times": {"this_calculation": ["VASP, PBEsol single point, 2 runs (20 atoms): 47 s (24 k-points, spin-polarised, light settings) and 60 s (90 k-points) on 32 vCPUs (AMD EPYC).", "The learned potential PET-OMat, finite-difference Hessian to precondition DFT's relaxation (20 atoms): 8 s on 4 vCPUs (Intel Xeon).", "VASP, PBEsol relaxation (20 atoms, 24 k-points, 3 steps): 77 s on 32 vCPUs (AMD EPYC).", "VASP, PBEsol single point with band energies (20 atoms, 36 k-points, bands at 75 k-points): 3.1 min on 32 vCPUs (AMD EPYC).", "Together these used 3.3 vCPU-hours."]}}